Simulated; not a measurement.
{"formula": "AgCu2Se3", "space_group": "Cc", "property": "band gap", "method": {"name": "HSE06, without phonons or spin–orbit coupling", "program": "dft", "known_error": "In our tests HSE06 closed several narrow gaps, of up to 0.3 eV, and an optical one of 0.75 eV. A zero can also be false where the real crystal has a lower symmetry."}, "notes": ["The calculation keeps the crystal's symmetry, so it could miss a gap that needs orbitals or charges to order, or atoms to pair."], "structure": {"cell": {"a": 6.844, "b": 12.017, "c": 6.747, "beta": 109.38}, "sites": [["Ag", "4a", 0, 0.0822, 0], ["Cu", "4a", 0.0048, 0.2525, 0.524], ["Cu", "4a", 0.0058, 0.4176, 0.0203], ["Se", "4a", 0.0998, 0.4173, 0.3883], ["Se", "4a", 0.1419, 0.2646, 0.8909], ["Se", "4a", 0.1448, 0.1001, 0.4042]], "relaxed_in": "r²SCAN", "starting_structure": "a calculated one from the Alexandria database"}, "values": {"band_gap_eV": 0.0}, "ground_state": {"method": "r²SCAN", "program": "dft", "energy_above_hull_meV_per_atom": 65, "band_gap_eV": 0.0, "magnetic_order": "none"}, "run_times": {"this_property": ["HSE06 single point with band energies (12 atoms, 4×4×4 k-mesh, bands at 7 k-points): 1.9 min on 16 vCPUs (Intel Xeon).", "HSE06 single point (12 atoms, 4×4×4 k-mesh): 71 s on 16 vCPUs (Intel Xeon).", "Together these used 49 vCPU-minutes."]}}